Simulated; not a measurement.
{"formula": "Fe3Rh4Zn", "space_group": "R-3m", "property": "optical response and colour of a metal", "method": {"name": "r²SCAN", "program": "dft", "known_error": "In our tests on 21 metals, its reflectance near 633 nm missed the measured one by 4 percentage points in the median, but by 19 to 28 in copper, TiN and AuAl₂, and in an earlier test by 38 in VN."}, "notes": ["The spectrum is that of independent particles, without local fields or spin–orbit coupling. The free electrons' damping isn't calculated, but taken as 0.1 eV. The transitions between bands are smeared by 0.1 eV, and their lifetimes, which would smooth peaks and dips, are left out.", "A reflectance is a flat surface's at normal incidence, and the colour is that of its mirror reflection in daylight. They and ε are means over polarisations. The film is free-standing and has that mean ε, and the sunlight is AM1.5G. The sphere is far smaller than the wavelength, and a value for a range is a mean over photon energy. The dip is the lowest clear local minimum from 390 to 750 nm, and its place is only rough.", "These are the figures of the magnetic order that is given, and can change much with that order. The plasma energy and colour can be far off if the moments are false.", "The lowest plasmon is taken as the first energy at which ε₁ rises through zero with an ε₂ under 2, or under 5 if that zero is sharp.", "The remaining notes are on the crystal's structure and ground state.", "r²SCAN can give a metal moments that are too large, or that the real one lacks, and can choose the wrong order."], "caution": "The crystal's structure or ground state is in some doubt; see the notes after the results.", "values": {"unscreened_plasma_energy_of_free_electrons_eV": 4.51, "least_unscreened_plasma_energy_over_polarisations_eV": 4.42, "polarisation_of_plasmon_and_onset": "none, as they are those of the mean ε", "lowest_plasmon_eV": null, "interband_onset_eV": null, "reflectance_percent": {"450 nm": 62, "550 nm": 59, "633 nm": 58, "650 nm": 59}, "permittivity_at_633_nm": {"ε1": 3.7, "ε2": 30}, "dip_in_reflectance": {"wavelength_nm": 600, "reflectance_percent": 57}, "interband_ε2": {"0.5 eV": 9.2, "0.75 eV": 9.4, "1 eV": 25, "1.25 eV": 36, "1.5 eV": 39, "2 eV": 29, "3 eV": 21, "5 eV": 6.1}, "colour_CIELAB": {"L*": 81, "a*": 0, "b*": -2, "C*": 2}, "sunlight_absorbed_by_an_opaque_piece_percent": 41, "daylight_through_a_10_nm_film_percent": 14, "width_of_hyperbolic_range_eV": 0.0, "absorption_of_a_small_sphere_in_water_um2_per_um3": {"400 to 700 nm": 9.6, "700 to 1350 nm": 3.0}, "mean_interband_ε2_from_800_to_2500_nm": 24}, "structure": {"cell": {"a": 4.229, "c": 20.74}, "sites": [["Fe", "3a", 0, 0, 0], ["Fe", "6c", 0, 0, 0.2481], ["Rh", "6c", 0, 0, 0.123], ["Rh", "6c", 0, 0, 0.3729], ["Zn", "3b", 0, 0, 0.5]], "relaxed_in": "r²SCAN", "starting_structure": "a guess, made by putting other elements into another crystal's structure, and relaxing or resizing it with learned potentials"}, "ground_state": {"method": "r²SCAN", "program": "dft", "energy_above_hull_meV_per_atom": 0, "magnetic_order": "ferromagnetic"}, "notes_on_the_results": {"notes": ["The free electrons' plasma energy is 4.51 eV (4.6 across c and 4.4 along c). The mean ε₁ first rises through zero at 0.71 eV, but with an ε₂ of 14 that is too damped to count as a plasmon. The mean ε has no plasmon up to 24 eV.", "Up to 8 eV, the mean ε₂ of the transitions between bands has a local peak of 40 at 1.5 eV. It is already over 1 at 0.3 eV, the lowest energy that is looked at, so no onset is given.", "Between 0.5 and 5 eV, a small sphere of it in water absorbs with its most prominent peak at 0.69 eV, where its cross-section for each volume is 5.1 μm² per μm³ and ε is −3.3 + 14i for the polarisation that absorbs most. By 5 eV that cross-section has risen further, to 85. The sphere's plasmon needs ε₁ near −3.5 and a small ε₂.", "The remaining notes are on the crystal's structure and ground state.", "The ground state leaves out spin–orbit coupling, which is strong on Rh, and can change or remove the moments, and with them the order and any gap."]}, "run_times": {"this_property": ["r²SCAN single point with independent-particle optics (8 atoms, 864 k-points, 142 bands, k·p interpolation between the k-points, spin-polarised): 5.5 min on 4 vCPUs (AMD EPYC)."]}}